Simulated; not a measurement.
{"formula": "BaMo2(PO4)3", "space_group": "R-3c", "property": "electric field gradients and quadrupole couplings", "method": {"name": "r²SCAN+U (U = 2.7 eV on Mo)", "program": "dft", "known_error": "In our tests on 74 crystals, none a known magnet or with a U, 83 quadrupole couplings lay typically 10% from the measured ones, but small ones can be far off, and in four salts with nearly degenerate d orbitals Fe's Mössbauer splittings were mostly 1.6 to 3 times too large."}, "notes": ["The gradients are for atoms at rest. Vzz is the tensor's principal value of largest size. A coupling is the size of eQVzz/h, for the isotope's tabulated quadrupole moment Q (Stone, IAEA, INDC(NDS)-0833, 2021). A site's number counts its element's sites in the structure's order.", "The remaining notes are on the crystal's structure and ground state.", "r²SCAN+U can choose the wrong magnetic order, or give one to a crystal that really has none."], "caution": "Some of these results are doubtful; see the notes after them.", "values": {"sites": {"Ba": {"Vzz_1e21_V_per_m2": -23.3, "asymmetry": 0.07, "isotope": "137Ba", "quadrupole_coupling_size_MHz": 133, "highest_NQR_line_MHz": 66.7}, "Mo": {"Vzz_1e21_V_per_m2": -6.22, "asymmetry": 0.48, "isotope": "95Mo", "quadrupole_coupling_size_MHz": 3.31, "highest_NQR_line_MHz": 0.953}, "P": {"Vzz_1e21_V_per_m2": -0.7, "asymmetry": 0.52}, "O1": {"Vzz_1e21_V_per_m2": 10.2, "asymmetry": 0.28, "Vzz_axis": "towards a neighbouring P", "isotope": "17O", "quadrupole_coupling_size_MHz": 6.31, "highest_NQR_line_MHz": 1.86}, "O2": {"Vzz_1e21_V_per_m2": 10.0, "asymmetry": 0.32, "Vzz_axis": "towards a neighbouring P", "isotope": "17O", "quadrupole_coupling_size_MHz": 6.2, "highest_NQR_line_MHz": 1.82}}}, "structure": {"cell": {"a": 8.637, "c": 23.912}, "sites": [["Ba", "6b", 0, 0, 0], ["Mo", "12c", 0, 0, 0.1507], ["P", "18e", 0.2872, 0, 0.25], ["O", "36f", 0.0248, 0.1946, 0.9057], ["O", "36f", 0.0473, 0.2168, 0.1979]], "relaxed_in": "r²SCAN+U (U = 2.7 eV on Mo)", "starting_structure": "a measured one from the Crystallography Open Database"}, "ground_state": {"method": "r²SCAN+U", "program": "dft", "energy_above_hull_meV_per_atom": 22, "magnetic_order": "ferromagnetic", "kind_of_order_is_decided_in_this_method": false}, "notes_on_the_results": {"notes": ["By Löwdin's projections, O1's p orbital along the axis of Vzz holds 1.54 electrons, and the two across it 1.79 each on average; O2's p orbital along the axis of Vzz holds 1.54 electrons, and the two across it 1.78 each on average. These counts move charge from anions to cations, so they compare only between sites with like neighbours, and to about 0.03 electron. In our tests such counts followed large changes of a gradient, but not always those of about 10%.", "At Ba, Mo and P, a coarser mesh of k-points may change the gradient by up to a quarter, or by 0.04 × 10²¹ V/m² where it is small.", "The gradients are those of the magnetic state, whose order, uneven filling of the orbitals or slight distortion can give a site a gradient or an asymmetry that the structure's symmetry forbids. Where it makes a site's atoms differ, the largest is given. Vzz runs from +9.7 to +10.2 at O1, from +9.5 to +10.0 at O2 and from −0.70 to +0.61 at P. An NQR line leaves out the hyperfine field of that order, which would split it.", "The remaining notes are on the crystal's structure and ground state.", "Its volume ends 6% larger than in the measured structure from which it began, which is beyond the usual error.", "The magnetic order is undecided, since the lowest states are too close to rank with confidence.", "In its magnetic order, a distortion strains the crystal by up to 0.7% and shifts atoms by up to 0.08 Å, which is averaged out in the structure that is given.", "The electrons with a U may settle in several states, and this is the lowest that a search found in this cell.", "The ground state's Fermi level lies about 0.2 eV below a gap of about 2.9 eV, with 2 holes between them for every 36 atoms.", "The crystal comes out as a metal with its U, which suits insulators: a U favours moments, and an order of charges or orbitals that would open a gap can be missed."]}, "run_times": {"this_property": ["r²SCAN+U single point with electric field gradients, 2 runs (36 atoms, spin-polarised): 57 s (120 k-points) and 85 s (200 k-points) on 16 vCPUs (AMD EPYC).", "r²SCAN+U single point (36 atoms, 6×6×6 k-mesh, spin-polarised): 2.8 min on 16 vCPUs (AMD EPYC).", "Together these used 83 vCPU-minutes."]}}